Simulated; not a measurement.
{"formula": "CaMg2Bi2", "space_group": "P-3m1", "property": "relaxed structure and ground state", "method": {"name": "AM05", "program": "VASP 6.6.1", "in_general": "The crystal is relaxed with density functional theory in VASP, a plane-wave PAW code, using AM05, a GGA functional, with spin. DFT starts from a learned potential's guess (PET-MAD or PET-OMat) where that lies near the starting structure, and from the starting structure too where the guess goes far. A few collinear magnetic orders are tried wherever a moment survives, and the relaxation keeps the starting symmetry unless such an order lowers it. All this is at 0 K, for perfectly ordered crystals, without zero-point energy, spin–orbit coupling, a Hubbard U or long-range dispersion forces. VASP gives the energies, forces and stresses, and our own optimiser moves the atoms and the cell, with the stress corrected for the finite cutoff.", "caveats": ["Spin–orbit coupling, which is left out, may narrow or close this gap. In our tests on 266 insulators with bismuth, pooled over methods from PBE and r²SCAN to hybrids and G₀W₀, it took 0.45 eV off the gap in the median, and up to 1.7."]}, "structure": {"cell": {"a": 4.747, "c": 7.602}, "sites": [["Ca", "1a", 0, 0, 0], ["Mg", "2d", "1/3", "2/3", 0.3716], ["Bi", "2d", "1/3", "2/3", 0.7627]], "relaxed_in": "AM05", "starting_structure": "a measured one from the Crystallography Open Database", "before_relaxation": {"space_group": "P-3m1", "cell": {"a": 4.724, "c": 7.651}, "sites": [["Ca", "1a", 0, 0, 0], ["Mg", "2d", "1/3", "2/3", 0.3699], ["Bi", "2d", "1/3", "2/3", 0.7587]]}}, "values": {"volume_Å3_per_atom": 29.67, "density_g_per_cm3": 5.67, "formation_energy_eV_per_atom": -0.527, "band_gap_eV": 0.48, "least_direct_gap_eV": 0.48, "magnetic_order": "none"}, "measured": ["Measured at 173 K: a = 4.724 Å and c = 7.651 Å (May et al., Inorganic Chemistry, 2011; COD 4326718). The relaxed volume is 0.3% larger. In the measured cell, the relaxed fractional coordinates put every atom within 0.04 Å of its measured place."], "notes_on_the_results": {"notes": ["Relaxed CaMg₂Bi₂: space group P-3m1, 5 atoms in the primitive cell, 29.67 Å³ per atom, 5.67 g/cm³", "Neighbours: Ca has 6 Bi at 3.28 Å [octahedron]. Mg has 4 Bi (3 at 2.93 and 1 at 2.97 Å) and 3 Mg at 3.36 Å. Bi has 4 Mg (3 at 2.93 and 1 at 2.97 Å) and 3 Ca at 3.28 Å. The shortest Ca–Mg distance is 3.94 Å.", "Formation energy: −0.527 eV per atom, from fcc Ca (space group Fm-3m), hcp Mg (space group P6_3/mmc) and rhombohedral Bi (space group R-3m).", "Magnetism: no moments survive from a start with parallel spins.", "Band gap (AM05): 0.48 eV, direct, at Γ. Spin–orbit coupling, which is left out, may narrow or close this gap. In our tests on 266 insulators with bismuth, pooled over methods from PBE and r²SCAN to hybrids and G₀W₀, it took 0.45 eV off the gap in the median, and up to 1.7."]}, "run_times": {"this_calculation": ["VASP, AM05 single point, 2 runs (5 atoms): 26 s (36 k-points, spin-polarised, light settings) and 34 s (196 k-points) on 16 vCPUs.", "The learned potential PET-OMat, finite-difference Hessian to precondition DFT's relaxation (5 atoms): 11 s on 4 vCPUs (AMD EPYC).", "VASP, AM05 relaxation (5 atoms, 75 k-points, 3 steps): 43 s on 16 vCPUs (Intel Xeon).", "VASP, AM05 single point with band energies, 3 runs (5 atoms, 196 k-points): from 37 s (bands at 5 k-points) to 63 s (bands at 155 k-points) on 16 vCPUs (AMD EPYC), summing to 2.3 min.", "Together these used 65 vCPU-minutes."]}}